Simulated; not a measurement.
{"formula": "FePt7Cu4", "space_group": "C2/m", "property": "magnetocrystalline anisotropy and orbital moments", "method": {"name": "r²SCAN with spin–orbit coupling, in the projected form, by second variation, summed by tetrahedra", "program": "dft", "known_error": "On 20 ferromagnetic metals in our tests, given their measured structures and orders, it had the measured easy direction for 16 and the anisotropy constant within a factor of two for 10, but another order can reverse its sign. r²SCAN has no unique form for spins that can tilt. On 60 random magnets with small cells, in the DFT code but with smearing, older PAW data and coarser k-meshes, the spin–orbit part in its multicollinear form, which we trust less, differed from the projected form's by a median of 21%, and had the other sign for 6. In the projected form, second variation came within 10% of self-consistent runs for 56 of the 58 of those that had both."}, "notes": ["The anisotropy field is 2K/M, the magnetic hardness is √(K/μ₀M²), and the bound on the energy product is for a coercivity as large as that field.", "With so heavy an element, second variation can be a third off a self-consistent result.", "The anisotropy is for 0 K, and includes the dipolar energy. We haven't tested the orbital moments against measurements.", "An element's sites are numbered as they come in the structure.", "The remaining notes are on the crystal's structure and ground state.", "r²SCAN puts the magnetic metals Cr, Fe and Co too low in energy beside many of their compounds, so one that has been made can seem unstable, most of all where that element is among its competing phases.", "r²SCAN can give a metal moments that are too large, or that the real one lacks, and can choose the wrong order."], "structure": {"cell": {"a": 8.377, "b": 3.867, "c": 10.772, "beta": 106.38}, "sites": [["Fe", "2a", 0, 0, 0], ["Pt", "2c", 0, 0, 0.5], ["Pt", "4i", 0.0042, 0, 0.243], ["Pt", "4i", 0.3358, 0, 0.3387], ["Pt", "4i", 0.3375, 0, 0.0792], ["Cu", "4i", 0.3265, 0, 0.8286], ["Cu", "4i", 0.3328, 0, 0.5852]], "relaxed_in": "r²SCAN", "starting_structure": "a calculated one from the Alexandria database"}, "values": {"anisotropy_constant_MJ_per_m3": 2.02, "anisotropy_energy_meV_per_magnetic_atom": 2.1, "easy_axis": "b", "hard_axis": "[1 0 0.65]", "direction_is_clear_of_the_k_point_error": true, "anisotropy_field_T": 15, "magnetic_hardness_parameter": 4.74, "bound_on_the_energy_product_kJ_per_m3": 22, "spin_magnetisation_T": 0.34, "orbital_moments_μB": {"spins along b": {"Fe": 0.068, "Pt1": 0.005, "Pt2": 0.046, "Pt3": 0.036, "Pt4": 0.078}, "spins along [−0.93 0 1]": {"Fe": 0.059, "Pt1": 0.012, "Pt2": 0.05, "Pt3": 0.03, "Pt4": 0.067}}}, "ground_state": {"method": "r²SCAN", "program": "dft", "energy_above_hull_meV_per_atom": 45, "magnetic_order": "ferromagnetic"}, "notes_on_the_results": {"notes": ["Spin–orbit coupling is added to the collinear state by second variation. In r²SCAN the spin moments within atomic spheres are Fe 3.51, Pt1 0.04, Pt2 0.21, Pt3 0.11, Pt4 0.31, Cu1 0.03, Cu2 0.03 μB. The magnetic atoms are taken to be those of Fe.", "The easiest direction is b. Spins along [−0.93 0 1] cost 2.11 meV per magnetic atom more, and along [1 0 0.65], the hardest, 2.93. The barrier between the first two is K = 2.02 MJ/m³, to within about 0.08 from the k-points and how they are summed.", "In meV per magnetic atom, the energy along [−0.93 0 1] less that along b is made of +1.97 from spin–orbit coupling in second variation with smearing, +0.12 from removing the smearing and +0.03 from the dipolar fields between the atoms (without a sample's shape). Half the change in each element's spin–orbit energy is Fe +0.69, Pt +1.15, Cu +0.00. That splits what two elements cause together equally between them, and would add up to the first part if second order were exact.", "Orbital moments are means over a site's atoms, projected on orthogonalised (Löwdin) atomic orbitals, in second variation, and positive where parallel to the atom's spin.", "The dipolar part is summed over the spin density of the run without spin–orbit coupling. It leaves out each atom's field on itself, taking an atom to be all the points that lie nearest to it.", "In its projected form, r²SCAN sees the spin density only along the direction that is being tested, so a tilt of the spins away from that direction has no exchange field.", "The finest k-mesh has 7,776 points. The directions' energies are summed on it by tetrahedra, which have no smearing but converge more slowly with the k-mesh. The density, the spin and orbital moments and the elements' shares have a Gaussian smearing of 0.1 eV. The PAW data and the cutoff, of 627 eV, are the defaults of the DFT code."]}, "run_times": {"this_property": ["r²SCAN single point (12 atoms, 288 k-points, spin-polarised): 54 s on 8 vCPUs (Intel Xeon).", "NumPy and SciPy, dipolar sum over the spin density: 8 s on 8 vCPUs (Intel Xeon).", "r²SCAN single point with force-theorem magnetic anisotropy, continued from the converged state, 2 runs (12 atoms, 288 k-points, spin-polarised): 15 min (2,304-point k-mesh for the non-self-consistent bands) and 36 min (7,776-point k-mesh for the non-self-consistent bands) on 8 vCPUs (Intel Xeon).", "Together these used 7.0 vCPU-hours."]}}